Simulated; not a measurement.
{"series": "Wet etching by H₃PO₄, with 3 further water molecules: Si(OH)₂R–NHSiH₃", "what_changes": "the group R on the centre", "about": "These values are gathered from the members' own records, and the series may have further members that aren't given here. A pair of members is compared in the methods that have both. The methods disagree on it if two put it in opposite orders, each by more than any stated margin, and it's otherwise too close to tell if one is within that margin. Signs are counted likewise. A percentage is null where the mean size is within the margin. Agreement between methods doesn't show that they're right.", "quantities": [{"quantity": "the free-energy barrier at 25 °C, in kJ/mol, as the largest rise from the separate reactants, their complex or an intermediate", "methods_and_checks": ["Each cluster is a free molecule, whose name gives the bond that breaks after a dash, or as atoms 1 and 2 of its SMILES, and one step's rate isn't a film's etch rate. The functionals' values are def2-TZVPD single points by PySCF 2.15.1, in SMD water unless another continuum is named, on B3LYP-D4's structures, which a learned potential proposed, and with B3LYP-D4's vibrations. Any CCSD(T) is Psi4 1.11's DLPNO, with MP2's correction to the basis limit and ωB97M-V's solvation. The separate reactants are the cluster alone, and the etchant with its waters, each at 1 mol/L but for water, which is pure. Every method's barrier is along the path whose top is the lowest found by ωB97M-V, though it may start from a minimum beside that path, and every method's highest free energy is on that same path, which needn't be the lowest by the other methods. These calculations missed their check against measurements. ωB97M-V's barriers are 13 kJ/mol (17%) off on average for molecules in water, and order 49 of 53 clearly different pairs rightly, but its differences are about as far off as the measured ones are large. Against films' etch rates it's 27 kJ/mol (30%) off for Si, Ge and their compounds, and 44 (54%) too low for metals' oxides. It orders only 24 of 35 clear pairs of films rightly, and wrongly makes nitride faster than silica in dilute HF, and Ge slower than Si in H₂O₂."], "members": [{"member": "SiH(OH)₂–NHSiH₃", "note": "Associative.", "ωB97M-V": 42.7, "PBE0-D3(BJ)": 38.0, "r²SCAN-D4": 30.4, "LC-ωPBE-D3(BJ)": 40.9, "ωB97M-V in C-PCM": 49.8}, {"member": "Si(CH₃)(OH)₂–NHSiH₃", "note": "Associative.", "ωB97M-V": 43.7, "PBE0-D3(BJ)": 42.3, "r²SCAN-D4": 38.6, "LC-ωPBE-D3(BJ)": 44.5, "ωB97M-V in C-PCM": 42.2}, {"member": "Si(CH₂SiH₃)(OH)₂–NHSiH₃", "note": "Associative.", "ωB97M-V": 39.3, "PBE0-D3(BJ)": 37.0, "r²SCAN-D4": 35.6, "LC-ωPBE-D3(BJ)": 38.6, "ωB97M-V in C-PCM": 42.9}, {"member": "SiCl(OH)₂–NHSiH₃", "note": "Associative.", "ωB97M-V": 38.6, "PBE0-D3(BJ)": 40.8, "r²SCAN-D4": 38.5, "LC-ωPBE-D3(BJ)": 41.5, "ωB97M-V in C-PCM": 35.1}, {"member": "Si(OPO(OH)₂)(OH)₂–NHSiH₃", "note": "Associative.", "ωB97M-V": 33.0, "PBE0-D3(BJ)": 27.7, "r²SCAN-D4": 25.4, "LC-ωPBE-D3(BJ)": 34.5, "ωB97M-V in C-PCM": 49.2}, {"member": "Si(OSi(OH)₃)(OH)₂–NHSiH₃", "note": "Associative.", "ωB97M-V": 30.5, "PBE0-D3(BJ)": 25.5, "r²SCAN-D4": 19.8, "LC-ωPBE-D3(BJ)": 28.6, "ωB97M-V in C-PCM": 27.8}], "agreement": {"margin": 4.0, "all methods": {"on_each_member's_sign": {"agree": 6, "disagree": 0}, "on_each_pair's_order": {"agree": 4, "disagree": 6, "too_close_to_tell": 5}}, "PBE0-D3(BJ) against ωB97M-V": {"on_each_member's_sign": {"agree": 6, "disagree": 0}, "on_each_pair's_order": {"agree": 9, "disagree": 0, "too_close_to_tell": 6}, "mean_difference": -2.75, "mean_absolute_difference_as_percent_of_the_mean_size": 9.2, "mean_absolute_difference_in_changes_between_members_as_percent_of_their_mean_size": 52.9}, "r²SCAN-D4 against ωB97M-V": {"on_each_member's_sign": {"agree": 6, "disagree": 0}, "on_each_pair's_order": {"agree": 8, "disagree": 1, "too_close_to_tell": 6}, "mean_difference": -6.58, "mean_absolute_difference_as_percent_of_the_mean_size": 17.3, "mean_absolute_difference_in_changes_between_members_as_percent_of_their_mean_size": 88.2}, "LC-ωPBE-D3(BJ) against ωB97M-V": {"on_each_member's_sign": {"agree": 6, "disagree": 0}, "on_each_pair's_order": {"agree": 9, "disagree": 0, "too_close_to_tell": 6}, "mean_difference": 0.133, "mean_absolute_difference_as_percent_of_the_mean_size": 4.2, "mean_absolute_difference_in_changes_between_members_as_percent_of_their_mean_size": 37.0}, "ωB97M-V in C-PCM against ωB97M-V": {"on_each_member's_sign": {"agree": 6, "disagree": 0}, "on_each_pair's_order": {"agree": 6, "disagree": 3, "too_close_to_tell": 6}, "mean_difference": 3.2, "mean_absolute_difference_as_percent_of_the_mean_size": 15.2, "mean_absolute_difference_in_changes_between_members_as_percent_of_their_mean_size": 138.8}}}, {"quantity": "the path's highest free energy above the separate reactants at 25 °C, in kJ/mol", "methods_and_checks": ["Each cluster is a free molecule, whose name gives the bond that breaks after a dash, or as atoms 1 and 2 of its SMILES, and one step's rate isn't a film's etch rate. The functionals' values are def2-TZVPD single points by PySCF 2.15.1, in SMD water unless another continuum is named, on B3LYP-D4's structures, which a learned potential proposed, and with B3LYP-D4's vibrations. Any CCSD(T) is Psi4 1.11's DLPNO, with MP2's correction to the basis limit and ωB97M-V's solvation. The separate reactants are the cluster alone, and the etchant with its waters, each at 1 mol/L but for water, which is pure. Every method's barrier is along the path whose top is the lowest found by ωB97M-V, though it may start from a minimum beside that path, and every method's highest free energy is on that same path, which needn't be the lowest by the other methods. These calculations missed their check against measurements. ωB97M-V's barriers are 13 kJ/mol (17%) off on average for molecules in water, and order 49 of 53 clearly different pairs rightly, but its differences are about as far off as the measured ones are large. Against films' etch rates it's 27 kJ/mol (30%) off for Si, Ge and their compounds, and 44 (54%) too low for metals' oxides. It orders only 24 of 35 clear pairs of films rightly, and wrongly makes nitride faster than silica in dilute HF, and Ge slower than Si in H₂O₂."], "members": [{"member": "SiH(OH)₂–NHSiH₃", "ωB97M-V": 42.7, "PBE0-D3(BJ)": 38.0, "r²SCAN-D4": 30.4, "LC-ωPBE-D3(BJ)": 40.9, "ωB97M-V in C-PCM": 49.8}, {"member": "Si(CH₃)(OH)₂–NHSiH₃", "ωB97M-V": 43.7, "PBE0-D3(BJ)": 42.3, "r²SCAN-D4": 38.6, "LC-ωPBE-D3(BJ)": 44.5, "ωB97M-V in C-PCM": 42.2}, {"member": "Si(CH₂SiH₃)(OH)₂–NHSiH₃", "ωB97M-V": 39.3, "PBE0-D3(BJ)": 37.0, "r²SCAN-D4": 35.6, "LC-ωPBE-D3(BJ)": 38.6, "ωB97M-V in C-PCM": 42.9}, {"member": "SiCl(OH)₂–NHSiH₃", "ωB97M-V": 38.6, "PBE0-D3(BJ)": 40.8, "r²SCAN-D4": 38.5, "LC-ωPBE-D3(BJ)": 41.5, "ωB97M-V in C-PCM": 35.1}, {"member": "Si(OPO(OH)₂)(OH)₂–NHSiH₃", "ωB97M-V": 7.7, "PBE0-D3(BJ)": -2.2, "r²SCAN-D4": -6.6, "LC-ωPBE-D3(BJ)": 3.2, "ωB97M-V in C-PCM": 13.7}, {"member": "Si(OSi(OH)₃)(OH)₂–NHSiH₃", "ωB97M-V": 30.5, "PBE0-D3(BJ)": 25.5, "r²SCAN-D4": 19.8, "LC-ωPBE-D3(BJ)": 28.6, "ωB97M-V in C-PCM": 27.8}], "agreement": {"margin": 4.0, "all methods": {"on_each_member's_sign": {"agree": 5, "disagree": 1}, "on_each_pair's_order": {"agree": 9, "disagree": 3, "too_close_to_tell": 3}}, "PBE0-D3(BJ) against ωB97M-V": {"on_each_member's_sign": {"agree": 5, "disagree": 0, "too_close_to_tell": 1}, "on_each_pair's_order": {"agree": 10, "disagree": 0, "too_close_to_tell": 5}, "mean_difference": -3.52, "mean_absolute_difference_as_percent_of_the_mean_size": 12.6, "mean_absolute_difference_in_changes_between_members_as_percent_of_their_mean_size": 33.9}, "r²SCAN-D4 against ωB97M-V": {"on_each_member's_sign": {"agree": 5, "disagree": 1}, "on_each_pair's_order": {"agree": 9, "disagree": 1, "too_close_to_tell": 5}, "mean_difference": -7.7, "mean_absolute_difference_as_percent_of_the_mean_size": 22.8, "mean_absolute_difference_in_changes_between_members_as_percent_of_their_mean_size": 47.1}, "LC-ωPBE-D3(BJ) against ωB97M-V": {"on_each_member's_sign": {"agree": 5, "disagree": 0, "too_close_to_tell": 1}, "on_each_pair's_order": {"agree": 10, "disagree": 0, "too_close_to_tell": 5}, "mean_difference": -0.867, "mean_absolute_difference_as_percent_of_the_mean_size": 6.2, "mean_absolute_difference_in_changes_between_members_as_percent_of_their_mean_size": 21.3}, "ωB97M-V in C-PCM against ωB97M-V": {"on_each_member's_sign": {"agree": 6, "disagree": 0}, "on_each_pair's_order": {"agree": 11, "disagree": 0, "too_close_to_tell": 4}, "mean_difference": 1.5, "mean_absolute_difference_as_percent_of_the_mean_size": 12.0, "mean_absolute_difference_in_changes_between_members_as_percent_of_their_mean_size": 38.7}}}, {"quantity": "the free energy of the whole reaction with the neutral reagent, between separate molecules with no explicit water at 25 °C, in kJ/mol", "methods_and_checks": ["Each cluster is a free molecule, whose name gives the bond that breaks after a dash, or as atoms 1 and 2 of its SMILES, and one step's rate isn't a film's etch rate. The functionals' values are def2-TZVPD single points by PySCF 2.15.1, in SMD water unless another continuum is named, on B3LYP-D4's structures, which a learned potential proposed, and with B3LYP-D4's vibrations. Any CCSD(T) is Psi4 1.11's DLPNO, with MP2's correction to the basis limit and ωB97M-V's solvation. The separate reactants are the cluster alone, and the etchant with its waters, each at 1 mol/L but for water, which is pure.", "Against eight measured equilibria, ωB97M-V's net reactions are 28 kJ/mol (109%) too favourable for the four in which HF replaces a borate's OH, and 6 (47%) off on average for the rest."], "members": [{"member": "SiH(OH)₂–NHSiH₃", "ωB97M-V": -30.3, "PBE0-D3(BJ)": -27.8, "r²SCAN-D4": -31.1, "LC-ωPBE-D3(BJ)": -28.3, "CCSD(T)": -30.7, "ωB97M-V in C-PCM": -35.9}, {"member": "Si(CH₃)(OH)₂–NHSiH₃", "ωB97M-V": -37.4, "PBE0-D3(BJ)": -35.6, "r²SCAN-D4": -38.9, "LC-ωPBE-D3(BJ)": -35.6, "CCSD(T)": -37.2, "ωB97M-V in C-PCM": -42.9}, {"member": "Si(CH₂SiH₃)(OH)₂–NHSiH₃", "ωB97M-V": -37.0, "PBE0-D3(BJ)": -34.9, "r²SCAN-D4": -38.5, "LC-ωPBE-D3(BJ)": -34.7, "CCSD(T)": -37.3, "ωB97M-V in C-PCM": -42.5}, {"member": "SiCl(OH)₂–NHSiH₃", "ωB97M-V": -20.3, "PBE0-D3(BJ)": -18.3, "r²SCAN-D4": -22.3, "LC-ωPBE-D3(BJ)": -19.4, "CCSD(T)": -20.9, "ωB97M-V in C-PCM": -22.8}, {"member": "Si(OPO(OH)₂)(OH)₂–NHSiH₃", "ωB97M-V": -43.0, "PBE0-D3(BJ)": -44.7, "r²SCAN-D4": -48.9, "LC-ωPBE-D3(BJ)": -42.9, "CCSD(T)": -42.6, "ωB97M-V in C-PCM": -52.1}, {"member": "Si(OSi(OH)₃)(OH)₂–NHSiH₃", "ωB97M-V": -38.6, "PBE0-D3(BJ)": -38.9, "r²SCAN-D4": -43.3, "LC-ωPBE-D3(BJ)": -36.8, "CCSD(T)": -38.4, "ωB97M-V in C-PCM": -47.7}], "agreement": {"margin": 4.0, "all methods": {"on_each_member's_sign": {"agree": 6, "disagree": 0}, "on_each_pair's_order": {"agree": 12, "disagree": 0, "too_close_to_tell": 3}}, "PBE0-D3(BJ) against ωB97M-V": {"on_each_member's_sign": {"agree": 6, "disagree": 0}, "on_each_pair's_order": {"agree": 12, "disagree": 0, "too_close_to_tell": 3}, "mean_difference": 1.07, "mean_absolute_difference_as_percent_of_the_mean_size": 5.0, "mean_absolute_difference_in_changes_between_members_as_percent_of_their_mean_size": 20.5}, "r²SCAN-D4 against ωB97M-V": {"on_each_member's_sign": {"agree": 6, "disagree": 0}, "on_each_pair's_order": {"agree": 12, "disagree": 0, "too_close_to_tell": 3}, "mean_difference": -2.73, "mean_absolute_difference_as_percent_of_the_mean_size": 7.9, "mean_absolute_difference_in_changes_between_members_as_percent_of_their_mean_size": 25.6}, "LC-ωPBE-D3(BJ) against ωB97M-V": {"on_each_member's_sign": {"agree": 6, "disagree": 0}, "on_each_pair's_order": {"agree": 12, "disagree": 0, "too_close_to_tell": 3}, "mean_difference": 1.48, "mean_absolute_difference_as_percent_of_the_mean_size": 4.3, "mean_absolute_difference_in_changes_between_members_as_percent_of_their_mean_size": 10.3}, "CCSD(T) against ωB97M-V": {"on_each_member's_sign": {"agree": 6, "disagree": 0}, "on_each_pair's_order": {"agree": 12, "disagree": 0, "too_close_to_tell": 3}, "mean_difference": -0.0833, "mean_absolute_difference_as_percent_of_the_mean_size": 1.0, "mean_absolute_difference_in_changes_between_members_as_percent_of_their_mean_size": 5.3}, "ωB97M-V in C-PCM against ωB97M-V": {"on_each_member's_sign": {"agree": 6, "disagree": 0}, "on_each_pair's_order": {"agree": 12, "disagree": 0, "too_close_to_tell": 3}, "mean_difference": -6.22, "mean_absolute_difference_as_percent_of_the_mean_size": 18.1, "mean_absolute_difference_in_changes_between_members_as_percent_of_their_mean_size": 31.6}}}]}